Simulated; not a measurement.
{"formula": "Tl3TmSe3", "space_group": "P2_1/m", "property": "band gap", "method": {"name": "HSE06, without phonons or spin–orbit coupling, but for the values that name the coupling", "program": "our DFT code", "known_error": "In our tests on six semiconductors with 4f electrons in the core, HSE06's gap was narrower than the measured one, mostly an edge of absorption, by 0.35 eV on average and by up to 0.6."}, "notes": ["HSE06's band edges were sought on its k-mesh, at points where the ground state's bands lie at or near their edges, and where its own levels pointed to a narrower gap. So a place that symmetry doesn't fix is usually taken from those bands, and is only rough.", "Real 4f levels can lie within the gap, and absorb light below it.", "Coordinates of k are in the reciprocal axes of the conventional cell.", "The remaining notes are on the crystal's structure and ground state.", "Tm is calculated as trivalent, with its 4f electrons held in the core, so their moment and levels are left out. Its PAW file is pslibrary's, regenerated with an added f projector that was set by agreement with VASP.", "Tm's empty 4f level may really lie below the conduction band, and narrow the gap.", "The ground state's values with spin–orbit coupling are our DFT code's without it, plus the changes that VASP finds in r²SCAN, since our DFT code can't add it with our PAW files that hold 4f electrons in the core."], "caution": "The crystal's structure or ground state is in some doubt; see the notes after the results.", "values": {"band_gap_eV": 1.17, "gap_type": "indirect", "valence_top_at": "zone-boundary point k = (0.5, 0, 0)", "conduction_bottom_at": "near k = (0, 0.46, 0)", "least_direct_gap_eV": 2.0, "least_direct_gap_at": "zone-boundary point k = (0.5, 0, −0.5)", "band_gap_with_spin_orbit_eV": 1.06, "least_direct_gap_with_spin_orbit_eV": 1.78}, "structure": {"cell": {"a": 8.758, "b": 4.119, "c": 11.937, "beta": 96.2}, "sites": [["Tl", "2e", 0.1038, 0.25, 0.3482], ["Tl", "2e", 0.1724, 0.25, 0.8563], ["Tl", "2e", 0.67, 0.25, 0.8851], ["Tm", "2e", 0.6101, 0.25, 0.3836], ["Se", "2e", 0.1691, 0.25, 0.6024], ["Se", "2e", 0.58, 0.25, 0.1478], ["Se", "2e", 0.612, 0.25, 0.6194]], "relaxed_in": "r²SCAN+rVV10", "starting_structure": "a calculated one from the Alexandria database"}, "ground_state": {"method": "r²SCAN+rVV10", "program": "our DFT code", "energy_above_hull_meV_per_atom": 6, "band_gap_eV": 0.91, "band_gap_with_spin_orbit_eV": 0.8, "magnetic_order_without_4f_moments": "none"}, "notes_on_the_results": {"notes": ["The gap with spin–orbit coupling is HSE06's, less the 0.11 eV that the coupling takes from the gap in VASP's r²SCAN on this structure. That is only an estimate, and may be too wide, since VASP's band edges weren't searched for. The least direct gap with it is estimated in the same way. The coupling can't be added in our DFT code, since our PAW files with 4f electrons in the core are only scalar-relativistic.", "The remaining notes are on the crystal's structure and ground state.", "The ground state's band edges weren't searched for again with spin–orbit coupling, so its gap with that may be too wide."]}, "run_times": {"this_property": ["Our DFT code, HSE06 single point with band energies (14 atoms, 36 k-points, bands at 4 k-points): 29 min on 32 vCPUs (Intel Xeon)."]}}